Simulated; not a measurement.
{"formula": "AcMgGeI", "space_group": "R-3m", "property": "effective masses", "method": {"name": "r²SCAN+rVV10 without spin–orbit coupling or phonons, as the bare bands' conductivity masses, averaged over each edge's carriers at 300 K", "program": "The DFT code and BoltzTraP2 26.3.1"}, "notes": ["A carrier's mass is the harmonic mean over directions.", "The distance to the next band is the least at one k-point, among the states within 0.1 eV of the edge.", "Spin–orbit coupling on its heavy atoms can change the masses markedly.", "Spin–orbit coupling splits a degenerate valence top, and can make the holes' density-of-states mass lighter.", "Coordinates of k are in the reciprocal axes of the conventional cell.", "The remaining notes are on the crystal's structure and ground state.", "The gap in r²SCAN+rVV10 is typically 20 to 30% too narrow, by our tests."], "caution": "Some of these results are doubtful; see the notes after them.", "values": {"electron_mass_mₑ": 0.58, "electron_masses_by_direction_mₑ": {"in the ab plane": 0.51, "along c": 0.84}, "electron_density_of_states_mass_mₑ": 1.4, "effective_density_of_conduction_states_at_300_K_per_cm3": 4e+19, "conduction_bottom_at": "zone-boundary point k = (0.5, 0, 0.5)", "distance_to_the_next_conduction_band_eV": 0.15, "hole_mass_mₑ": 3.1, "hole_masses_by_direction_mₑ": {"in the ab plane": 2.1, "along c": 21}, "hole_density_of_states_mass_mₑ": 5.1, "effective_density_of_valence_states_at_300_K_per_cm3": 2.9e+20, "valence_top_at": "Γ", "distance_to_the_next_valence_band_eV": 0.0}, "structure": {"cell": {"a": 4.581, "c": 44.294}, "sites": [["Ac", "6c", 0, 0, 0.0796], ["Mg", "6c", 0, 0, 0.3126], ["Ge", "6c", 0, 0, 0.375], ["I", "6c", 0, 0, 0.2047]], "relaxed_in": "r²SCAN+rVV10", "starting_structure": "a calculated one from the Alexandria database"}, "ground_state": {"method": "r²SCAN+rVV10", "program": "dft", "energy_above_hull_meV_per_atom": 0, "magnetic_order": "none"}, "notes_on_the_results": {"notes": ["Two bands meet at the valence top, to within 5 meV."], "on_the_method": {"known_error": "We have no test on bands as narrow as its holes', whose masses depend strongly on the functional, and whose real carriers often hop as small polarons, while in our tests the electrons' masses of 12 semiconductors were 8% off HSE06's."}}, "run_times": {"this_property": ["r²SCAN+rVV10 single point with band energies (8 atoms, 49 k-points, bands at 30 k-points): 43 s on 4 vCPUs (Intel Xeon).", "r²SCAN+rVV10 single point with band energies, 5 runs (8 atoms, 49 k-points): from 25 s (bands at 196 k-points) to 47 s (bands at 320 k-points) on 16 vCPUs (Intel Xeon), summing to 2.9 min.", "BoltzTraP2, band interpolation and Boltzmann transport (8 atoms, 7 bands, 641 irreducible k-points): 16 s on 4 vCPUs (Intel Xeon).", "Together these used 51 vCPU-minutes."]}}